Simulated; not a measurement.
{"formula": "TaO(PO4)", "space_group": "P4/n", "property": "dielectric response", "method": {"name": "r²SCAN perturbation theory, at 0 K", "program": "dft", "known_error": "In our tests against measurements, in r²SCAN, electronic permittivities under 5, in transition metals' compounds, were typically 10% off (4 crystals), and static ones under 20 were 4% off (85, mostly measured at room temperature)."}, "notes": ["The indices and the reflectance, at normal incidence, hold well below the gap and above the vibrations, and the polarisability is by Clausius and Mossotti's relation. A single permittivity is a mean over directions, and the single index and the reflectance follow from the mean electronic permittivity. The principal indices are listed lowest first, and the birefringence is their spread.", "Tensors have x along a and y in the plane of a and b, and a Born tensor is that of the atom at its site's listed position, with a row for each direction of the field. An element's sites are numbered in the structure's order.", "The listed frequencies are harmonic, at Γ and transverse, with each degenerate set given once. Stability away from Γ wasn't calculated.", "The values leave out spin–orbit coupling.", "The remaining notes are on the crystal's structure and ground state.", "In a wide-gap oxide of Ti, V, Nb, Ta, Mo or W, the gap in r²SCAN is typically 0 to 15% below the measured edge of absorption, by our tests."], "caution": "The crystal's structure or ground state is in some doubt; see the notes after the results.", "structure": {"origin_choice": 2, "cell": {"a": 6.447, "c": 3.998}, "sites": [["Ta", "2c", 0.25, 0.25, 0.2677], ["P", "2a", 0.25, 0.75, 0], ["O", "2c", 0.25, 0.25, 0.7206], ["O", "8g", 0.0557, 0.738, 0.7821]], "relaxed_in": "r²SCAN", "starting_structure": "a calculated one from the Materials Project"}, "values": {"static_permittivity": 11.5, "electronic_permittivity": 3.72, "ionic_permittivity": 7.82, "refractive_index": 1.93, "principal_refractive_indices": [1.91, 1.91, 1.963], "birefringence": 0.053, "reflectance_below_the_gap": 0.1, "electronic_polarisability_Å3_per_formula_unit": 9.43, "static_permittivity_tensor": [[12.4, 0, 0], [0, 12.4, 0], [0, 0, 9.8]], "electronic_permittivity_tensor": [[3.65, 0, 0], [0, 3.65, 0], [0, 0, 3.85]], "born_charges_e": [{"site": "Ta", "mean": 6.66, "tensor": [[6.36, -0.14, 0], [0.14, 6.36, 0], [0, 0, 7.25]]}, {"site": "P", "mean": 4.74, "tensor": [[5.38, 0.19, 0], [-0.19, 5.38, 0], [0, 0, 3.46]]}, {"site": "O1", "mean": -2.47, "tensor": [[-1.02, 0.01, 0], [-0.01, -1.02, 0], [0, 0, -5.37]]}, {"site": "O2", "mean": -2.23, "tensor": [[-4.1, 0, -0.99], [0.04, -1.27, -0.01], [-0.63, -0.02, -1.33]]}], "infrared_active_frequencies_cm-1": [212, 222, 277, 359, 377, 571, 620, 673, 1024, 1181], "permittivity_that_each_adds": [0.83, 0.97, 2.91, 0.95, 0.0, 0.01, 0.46, 0.61, 0.99, 0.07], "other_optical_frequencies_cm-1": [43, 88, 122, 161, 213, 279, 279, 383, 460, 464, 472, 589, 612, 670, 1007, 1028, 1095, 1119], "highest_polar_longitudinal_frequency_cm-1": 1238}, "ground_state": {"method": "r²SCAN", "program": "dft", "energy_above_hull_meV_per_atom": 20, "magnetic_order": "none"}, "notes_on_the_results": {"notes": ["Of the 7.82 that the ions add to the mean permittivity, 2.91 comes from the vibration at 277 cm⁻¹ (kinetic energy 84% O and 16% Ta), 0.99 from that at 1024 cm⁻¹ (62% O and 38% P) and 0.97 from that at 222 cm⁻¹ (81% O and 12% Ta). The lowest vibration that adds 0.1 or more is at 212 cm⁻¹ (47% O, 34% Ta and 20% P), and adds 0.83. The polar vibrations' mean frequency, weighted by what each adds and taken over inverse squares, is 300 cm⁻¹.", "The lowest optical vibration's kinetic energy is 99% O, and the highest one's 75% O and 25% P.", "The structure's symmetry forbids piezoelectricity.", "The remaining notes are on the crystal's structure and ground state.", "The crystal lies 20 meV per atom above another structure of this formula, one from the Materials Project in space group Pnma."]}, "run_times": {"this_property": ["r²SCAN DFPT Γ-point phonons, permittivity and Born charges with their ground state (14 atoms, 54 k-points, further k-points of its own for the field's response): 22 s on 16 vCPUs (AMD EPYC)."]}}